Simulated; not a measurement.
{"formula": "Cs2NaLaCl6", "space_group": "C2/m", "property": "refractive index and optical absorption", "method": {"name": "r²SCAN+rVV10 by independent particles, moved to HSE06's gap, without excitons, local fields, phonons or spin–orbit coupling", "program": "dft", "known_error": "In our tests on 54 crystals with direct gaps over 1.2 eV, it missed the refractive index measured below the gap by 3% on average, while Abbe numbers were about a quarter too high, and absorption near the edge was often only half the measured."}, "notes": ["r²SCAN+rVV10 misplaces the f levels of La, so the transitions from or to them are unreliable.", "The onsets rest on HSE06's gap, which is too narrow in such halides, and leave out excitons, which lower a real edge and so take back part of that error. In our tests on five, that gap lay from 1.5 eV under the measured edge of absorption to 0.3 above it.", "The remaining notes are on the crystal's structure and ground state.", "The gap of a halide in r²SCAN+rVV10 is typically 25 to 35% too narrow, by our tests."], "caution": "Some of these results are doubtful; see the notes after them.", "structure": {"cell": {"a": 13.335, "b": 7.65, "c": 7.784, "beta": 125.64}, "sites": [["Cs", "4i", 0.2517, 0, 0.7534], ["Na", "2a", 0, 0, 0], ["La", "2d", 0, 0.5, 0.5], ["Cl", "4i", 0.2476, 0, 0.2964], ["Cl", "8j", 0.0252, 0.2472, 0.7764]], "relaxed_in": "r²SCAN+rVV10", "starting_structure": "a calculated one from the Alexandria database"}, "values": {"refractive_index_at_long_wavelengths": 1.65, "electronic_permittivity": 2.73, "refractive_index_at_589_nm": 1.67, "birefringence_at_long_wavelengths": 0.005, "birefringence_at_589_nm": 0.005, "abbe_number": 46, "onset_of_direct_absorption_at_1_per_μm_eV": 6.63, "onset_above_band_gap_eV": 0.08, "onset_of_direct_absorption_at_10_per_μm_eV": 6.73, "direct_absorption_at_589_nm_per_μm": 0, "efficiency_of_an_ideal_solar_cell_0.5_μm_thick_by_direct_absorption_percent": 0.0}, "ground_state": {"method": "r²SCAN+rVV10", "program": "dft", "energy_above_hull_meV_per_atom": 16, "magnetic_order": "none"}, "notes_on_the_results": {"notes": ["Every transition is moved up by 1.17 eV, which makes the least direct gap 6.56 eV, as in HSE06. That is also its band gap, to within 0.02 eV.", "The transition across r²SCAN+rVV10's least direct gap, at Γ, is forbidden or nearly so: its Kane energy 2|p|²/m is under 0.01 eV. The first transition at that point whose mean Kane energy is 1 eV or more lies 0.22 eV higher.", "The polarisations' onsets lie close together: their spread, from where one reaches 1 per μm to where all do, is 0.01 eV.", "Up to 14 eV, the mean ε₂, smoothed by 0.1 eV, has peaks of 1.0 at 6.9 eV, 4.2 at 7.6 eV, 4.0 at 9.4 eV and 4.2 at 10.2 eV.", "Spin–orbit coupling, which is left out, narrows the band gap by 0.06 eV, and may move the onsets by as much."]}, "run_times": {"this_property": ["HSE06 single point with band energies (10 atoms, 16 k-points, bands at 5 k-points): 14 s on 16 vCPUs (Intel Xeon).", "r²SCAN+rVV10 single point with independent-particle optics (10 atoms, 60 k-points, 109 bands, k·p interpolation between the k-points): 87 s on 4 vCPUs (Intel Xeon).", "r²SCAN+rVV10 single point with independent-particle optics (10 atoms, 60 k-points, 1 k-point for the optics, 43 empty bands): 37 s on 4 vCPUs (Intel Xeon).", "Together these used 12 vCPU-minutes."]}}